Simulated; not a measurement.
{"formula": "K3ScPu2S6", "space_group": "C2/m", "property": "refractive index and optical absorption", "method": {"name": "r²SCAN+rVV10 by independent particles, moved to HSE06's gap, without excitons, local fields, phonons or spin–orbit coupling", "program": "dft", "known_error": "We have no test on magnets, and in our tests on 54 other crystals with direct gaps over 1.2 eV, it missed the refractive index measured below the gap by 3% on average."}, "notes": ["Spin–orbit coupling, which is left out, splits a partly filled f shell, and may change the gap and this spectrum markedly.", "The onsets share the error of HSE06's gap. We have no test on such magnets, and in our tests on four magnetic dioxides of actinides HSE06 missed the measured gap by 0.3 eV on average.", "The remaining notes are on the crystal's structure and ground state.", "A partly filled 5f shell has several states in r²SCAN, and a calculation can end in one that is up to 0.1 eV per atom above the lowest, with another gap and another ranking of the magnetic orders.", "r²SCAN puts the filled 5f levels of plutonium too high and the empty ones too low, so the real gap may be much wider than r²SCAN's.", "With spin–orbit coupling a gap in r²SCAN+rVV10 is usually too narrow, so it needn't be nearer the real one than the gap without.", "r²SCAN+rVV10 can choose the wrong magnetic order, or give one to a crystal that really has none."], "caution": "Some of these results are doubtful; see the notes after them.", "values": {"refractive_index_at_long_wavelengths": 2.2, "electronic_permittivity": 4.84, "refractive_index_at_589_nm": 2.33, "refractive_index_at_589_nm_by_polarisation": {"perpendicular to the ab plane": 2.12, "along a": 2.41, "along b": 2.45}, "birefringence_at_long_wavelengths": 0.224, "birefringence_at_589_nm": 0.329, "abbe_number": null, "onset_of_direct_absorption_at_1_per_μm_eV": 2.52, "onset_above_band_gap_eV": 0.05, "onset_of_direct_absorption_at_10_per_μm_eV": 3.18, "direct_absorption_at_589_nm_per_μm": 0, "efficiency_of_an_ideal_solar_cell_0.5_μm_thick_by_direct_absorption_percent": 11.2}, "structure": {"cell": {"a": 6.986, "b": 12.099, "c": 7.591, "beta": 107.86}, "sites": [["K", "2a", 0, 0, 0], ["K", "4g", 0, 0.3311, 0], ["Sc", "2d", 0, 0.5, 0.5], ["Pu", "4h", 0, 0.1664, 0.5], ["S", "4i", 0.2514, 0, 0.7018], ["S", "8j", 0.2255, 0.3418, 0.7015]], "relaxed_in": "r²SCAN+rVV10", "starting_structure": "a calculated one from the Alexandria database"}, "ground_state": {"method": "r²SCAN+rVV10", "program": "dft", "energy_above_hull_meV_per_atom": 11, "magnetic_order": "antiferromagnetic"}, "notes_on_the_results": {"notes": ["Every transition is moved up by 1.63 eV, which makes the least direct gap 2.52 eV, as in HSE06. The band gap in HSE06 is 2.48 eV, and without phonons nothing is absorbed between the two.", "The transition across r²SCAN+rVV10's least direct gap is forbidden or nearly so: its Kane energy 2|p|²/m is under 0.01 eV. The first transition at that point whose mean Kane energy is 1 eV or more lies 2.44 eV higher.", "Some polarisation reaches 1 per μm at 2.52 eV, and at 2.83 eV all of them do, a spread of 0.31 eV. The first polarisation lies along b and the last nearly perpendicular to the ab plane, 90° apart.", "Up to 10 eV, the mean ε₂, smoothed by 0.1 eV, has peaks of 2.2 at 3.3 eV, 5.9 at 5.5 eV and 5.0 at 6.7 eV.", "The mean index rises by 0.1873 from 656 to 486 nm, for an Abbe number of 7.1, which doesn't count, since the crystal absorbs at or near those wavelengths.", "Sunlight (AM1.5G) offers 6.5 mA/cm² above the band gap of 2.48 eV, of which a film 500 nm thick on a mirror, with no reflection at its front, absorbs 5.6. With only the radiative loss of a perfect absorber with that gap, a film's efficiency would be 11.2%. That is as uncertain as the absorption near the edge.", "The shift exceeds the gap that it corrects, so the strength of the absorption near the edge is uncertain. Where that absorption is strong, the index is uncertain too, even at long wavelengths. In a magnet one shift for all transitions is crude, and those within an ion's own shell, which colour many such crystals, are missing. Its magnetic order, with its orbitals, has less symmetry than the given structure, and so adds to any difference between polarisations. Domains, or warmth, would average that part out. With Pu, spin–orbit coupling could lower the edge by anything from almost nothing to about 1.2 eV, and no value from this spectrum is corrected for that. If p, d or f levels of Pu form a band edge, spin–orbit coupling mixes them, which can brighten a weak or forbidden transition, though not one that parity forbids, and can shrink the spread between polarisations. r²SCAN+rVV10 misplaces the f levels of Pu, so the transitions from or to them are unreliable.", "The remaining notes are on the crystal's structure and ground state.", "The ground state's moments on plutonium are the spins alone, without the orbital moments that spin–orbit coupling brings. The real moments on plutonium, and their order, may be quite different, or they may vanish.", "In its magnetic order, a distortion shifts atoms by up to 0.02 Å, which is averaged out in the structure that is given.", "The ground state's band edges weren't searched for again with spin–orbit coupling, so its gap with that may be too wide."]}, "run_times": {"this_property": ["HSE06 single point with band energies, with its SCF unconverged, 2 runs (48 atoms, 4 k-points, bands at 3 k-points, spin-polarised): 6.6 to 9.6 min each on 32 vCPUs (Intel Xeon).", "PBEsol+U single point, with its SCF unconverged, 2 runs (48 atoms, 4 k-points, spin-polarised): 5.0 to 8.0 min each on 4 vCPUs (Intel Xeon).", "PBEsol+U single point (48 atoms, 4 k-points, spin-polarised): 5.4 min on 16 vCPUs (Intel Xeon).", "PBEsol+U single point (48 atoms, 4 k-points, spin-polarised): 63 s on 4 vCPUs (Intel Xeon).", "PBEsol+U search for the lowest filling of the orbitals (48 atoms, 4 k-points, spin-polarised, light settings): 9.8 min on 16 vCPUs (Intel Xeon).", "HSE06 single point with band energies (48 atoms, 4 k-points, bands at 3 k-points, spin-polarised): 27 min on 32 vCPUs (Intel Xeon).", "r²SCAN+rVV10 single point with independent-particle optics, 2 runs (48 atoms, 48 k-points, spin-polarised): 31 min (1 k-point for the optics, 187 empty bands) and 80 min (336 empty bands, k·p interpolation between the k-points) on 32 vCPUs.", "r²SCAN+rVV10 single point with independent-particle optics, with its SCF unconverged (48 atoms, 48 k-points, 1 k-point for the optics, 187 empty bands, spin-polarised): 13 min on 16 vCPUs (Intel Xeon).", "Together these used 90 vCPU-hours."]}}